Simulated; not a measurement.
{"formula": "C6H3Cl2OTl", "space_group": "P2_1/c", "property": "refractive index and optical absorption", "method": {"name": "r²SCAN+rVV10 by independent particles, moved to HSE06's gap, without excitons, local fields, phonons or spin–orbit coupling", "program": "dft", "known_error": "In our tests on 54 crystals with direct gaps over 1.2 eV, it missed the refractive index measured below the gap by 3% on average, while Abbe numbers were about a quarter too high, and absorption near the edge was often only half the measured."}, "notes": ["Local fields would lower the index and the absorption most for light polarised perpendicular to its chains. If p, d or f levels of Tl form a band edge, spin–orbit coupling mixes them, which can brighten a weak or forbidden transition, though not one that parity forbids, and can shrink the spread between polarisations.", "The onsets share the error of HSE06's gap. In our tests on ten halides of Tl or Pb, HSE06 without spin–orbit coupling missed the measured gap by 0.3 eV on average, either way.", "In our tests on five halides of Tl or Pb, HSE06's gap with the coupling was 0.4 to 1.0 eV narrower than the measured one.", "Coordinates of k are in the reciprocal axes of the conventional cell.", "The remaining notes are on the crystal's structure and ground state.", "The gap in r²SCAN+rVV10 is typically 20 to 30% too narrow, by our tests.", "With spin–orbit coupling a gap in r²SCAN+rVV10 is usually too narrow, so it needn't be nearer the real one than the gap without."], "caution": "Some of these results are doubtful; see the notes after them.", "values": {"refractive_index_at_long_wavelengths": 1.94, "electronic_permittivity": 3.76, "refractive_index_at_589_nm": 2.01, "refractive_index_at_589_nm_by_polarisation": {"at 23° from a": 1.77, "at 28° from c": 2.05, "along b": 2.18}, "birefringence_at_long_wavelengths": 0.364, "birefringence_at_589_nm": 0.409, "abbe_number": 18, "onset_of_direct_absorption_at_1_per_μm_eV": 3.93, "onset_above_band_gap_eV": 0.15, "onset_of_direct_absorption_at_10_per_μm_eV": 4.09, "direct_absorption_at_589_nm_per_μm": 0, "efficiency_of_an_ideal_solar_cell_0.5_μm_thick_by_direct_absorption_percent": 0.1}, "structure": {"cell": {"a": 3.808, "b": 19.86, "c": 9.657, "beta": 94.3}, "sites": [["Tl", "4e", 0.24, 0.0747, 0.0988], ["H", "4e", 0.1439, 0.6797, 0.5725], ["H", "4e", 0.2098, 0.1124, 0.4858], ["H", "4e", 0.4064, 0.2311, 0.5197], ["C", "4e", 0.2848, 0.6643, 0.6691], ["C", "4e", 0.3582, 0.7107, 0.7741], ["C", "4e", 0.3549, 0.1275, 0.5816], ["C", "4e", 0.3863, 0.5963, 0.6866], ["C", "4e", 0.4293, 0.0803, 0.6851], ["C", "4e", 0.4622, 0.194, 0.6004], ["O", "4e", 0.3197, 0.5519, 0.5871], ["Cl", "4e", 0.2097, 0.7068, 0.2471], ["Cl", "4e", 0.282, 0.5021, 0.1583]], "relaxed_in": "r²SCAN+rVV10", "starting_structure": "a measured one from the Crystallography Open Database"}, "ground_state": {"method": "r²SCAN+rVV10", "program": "dft", "energy_above_hull_meV_per_atom": 339, "magnetic_order": "none"}, "notes_on_the_results": {"notes": ["Every transition is moved up by 0.62 eV, which makes the least direct gap 3.93 eV, as in HSE06. The band gap in HSE06 is 3.78 eV, and without phonons nothing is absorbed between the two.", "The transition across r²SCAN+rVV10's least direct gap, at the zone-boundary point k = (0.5, 0, 0), is weak: its Kane energy 2|p|²/m is 0.60 eV, as a mean over polarisations. The first transition at that point whose mean Kane energy is 1 eV or more lies 0.30 eV higher.", "Some polarisation reaches 1 per μm at 3.93 eV, and at 4.05 eV all of them do, a spread of 0.13 eV. The first polarisation lies at 38° from a and the last at 40° from c, 88° apart.", "Up to 11 eV, the mean ε₂, smoothed by 0.1 eV, has peaks of 2.7 at 4.4 eV, 4.7 at 5.4 eV and 2.4 at 8.9 eV.", "Spin–orbit coupling, which is left out, narrows the least direct gap by 0.20 eV, and may move the onsets by as much."]}, "run_times": {"this_property": ["HSE06 single point with band energies (52 atoms, 10 k-points, bands at 10 k-points): 32 s on 32 vCPUs (AMD EPYC).", "r²SCAN+rVV10 single point with independent-particle optics (52 atoms, 24 k-points, 12-point k-mesh for the optics, 275 bands, k·p interpolation between the k-points): 52 s on 16 vCPUs (AMD EPYC).", "r²SCAN+rVV10 single point with independent-particle optics (52 atoms, 24 k-points, 1 k-point for the optics, 81 empty bands): 32 s on 16 vCPUs (AMD EPYC).", "Together these used 39 vCPU-minutes."]}}